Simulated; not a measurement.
{"formula": "CeMgZn2", "space_group": "Fm-3m", "property": "phonon-limited electrical resistivity", "method": {"name": "An attempt at harmonic phonons and their coupling to the electrons by linear response in r²SCAN, without spin–orbit coupling, and then at the Boltzmann equation, whose result our own script scales to the converged plasma energy", "program": "dft", "known_error": "In our tests it gave 0.35 to 1.6 times the measured resistivities of 37 compounds, and typically 0.85 times, but no crystal in those tests has f electrons among its bands."}, "notes": ["By Drude's formula, the resistivity is scaled from the plasma energy on the Fermi surface's mesh to the converged one. The mean free path isn't scaled, and its change with the mesh isn't given. With an eighth of the points on the mesh for the Fermi surface, the resistivity comes out within 1%, and the wire's differs by under 1%. The full mesh's density of states is within 3% of the converged one. The phonons' own mesh wasn't refined. At q = (0.5, 0.5, 0.5) in the reciprocal axes of the cell that is given, where a distortion would double the primitive cell, the phonons are merely interpolated, so an instability there could be missed.", "r²SCAN treats the f electrons of Ce as ordinary band electrons, which is wrong where they are nearly localised. Their repulsion, which is left out, makes them heavier and scatters the carriers, so the real resistivity may be several times higher. Spin–orbit coupling is left out, which may matter with Ce.", "The remaining notes are on the crystal's structure and ground state.", "r²SCAN leaves the 4f electron of trivalent Ce at the Fermi level, which can make an insulator a metal. A partly filled 4f shell has several states in r²SCAN, and a calculation can end in one that is up to 0.1 eV per atom above the lowest.", "r²SCAN can give a metal moments that are too large, or that the real one lacks, and can choose the wrong order."], "caution": "Some of these results are doubtful; see the notes after them.", "values": {"resistivity_300K_microohm_cm": null}, "structure": {"cell": {"a": 6.962}, "sites": [["Ce", "4a", 0, 0, 0], ["Mg", "4b", 0.5, 0.5, 0.5], ["Zn", "8c", 0.25, 0.25, 0.25]], "relaxed_in": "r²SCAN", "starting_structure": "a measured one from the Crystallography Open Database"}, "ground_state": {"method": "r²SCAN", "program": "dft", "energy_above_hull_meV_per_atom": 0, "magnetic_order": "ferromagnetic", "kind_of_order_is_decided_in_this_method": false}, "notes_on_the_results": {"notes": ["No value is given. The ground state has moments, which a run in PBEsol didn't keep, and this calculation is of the crystal without them.", "The run's numbers follow all the same. They may be far off.", "The DFT code relaxed the crystal again in r²SCAN, where its volume is 3.2% smaller. Linear response gave its harmonic phonons and their coupling to the electrons, on a mesh that stands for a supercell 12 Å wide. The electrons' smearing of 0.4 eV, with which the phonons were calculated, can hide a weak charge-density wave. For the sums over the Fermi surface, the phonons and their coupling were interpolated onto a much denser mesh.", "By the Boltzmann equation, phonons give a perfect crystal 22.7 μΩ cm at 300 K.", "Carriers, in r²SCAN: a plasma energy of 2.69 eV, 1.03 states per eV per atom at the Fermi level, and a root mean square speed of 0.23 × 10⁶ m/s.", "Scattering: λ = 0.16, and λ_tr = 0.16 with each collision counted by how much it turns the current. Half of λ_tr comes from phonons under 14.2 meV. The lifetime, by Drude's formula, is 29.7 fs.", "In μΩ cm, the resistivity is 1207 λ_tr over the square of the plasma energy in eV, times 0.97 for how fully 300 K excites the phonons, and times 0.85 for the rest: the current favours the states that scatter least, and the bands change within kT of the Fermi level. With only the temperature and the phonons' excitation changed, as in Ziman's formula, it rises by 0.353% per K at 300 K, and falls to 4.08 μΩ cm at 77 K, where that formula errs high. Half of the resistivity at 77 K comes from phonons under 12.8 meV.", "The mean free path, weighted by the current, is 7.08 nm. A square wire 8 nm wide along an edge of the cubic cell would have 38.8 μΩ cm, if its walls scatter every electron diffusely. Wires in other directions may differ: in our two tests on cubic metals, they gave up to 7% more in NiAl, and about twice as much in ReO₃.", "The remaining notes are on the crystal's structure and ground state.", "The magnetic order is undecided, since an order that lay near or below parallel spins in rougher runs has no final run on this structure."]}, "run_times": {"this_property": ["r²SCAN single point (4 atoms, 5×5×5 k-mesh): 5 s on 4 vCPUs (Intel Xeon).", "r²SCAN relaxation, 3 runs (4 atoms): from 7 s (8×8×8 k-mesh, 2 steps) to 13 s (14×14×14 k-mesh, 2 steps) on 4 vCPUs (Intel Xeon), summing to 28 s.", "r²SCAN DFPT electron–phonon coupling with its ground state, Boltzmann resistivity and Eliashberg equations (4 atoms, 432 k-points, 16-point q-mesh, 8,192-point fine k- and q-mesh): 15 min on 16 vCPUs (Intel Xeon).", "Together these used 4.2 vCPU-hours."]}}